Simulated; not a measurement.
{"formula": "Sn(SO3)2", "space_group": "P2_1/c", "property": "point defect", "of": {"defect": "interstitial Li"}, "method": {"name": "r²SCAN supercell at one k-point, searched from several starting structures in PBEsol, corrected for its size, and set against HSE06's band edges", "program": "VASP 6.6.1, with our DFT code for the band edges and the permittivity, and pydefect 0.10.1 for the correction"}, "notes": ["Charges from +1 to −1 were calculated, in a supercell of 72 atoms whose images lie 10.0 Å apart. There, at one mean-value k-point, away from Γ, VASP relaxed eight defect structures with PBEsol, and then, with r²SCAN, the best at each charge that the defect held. A relaxation stops, often at its first step in the second functional, once it is predicted to gain under 4 meV more in the first or 8 meV in the second, and that gain is counted. One that runs out of steps may have up to 50 meV left. The size correction (after Kumagai and Oba) uses a static permittivity of 5.1 to 9.1 by axis.", "Only its likeliest places were calculated, so a lower one may have been missed. Only the nearest neighbours are listed, so longer bonds may be left out. HSE06 often makes so wide a gap too narrow, by a few tenths of an eV or, in the widest, by over 2 eV, so levels may lie further from one edge or both than is given, and one just inside the true gap may be missed. The edges' error also passes into the formation energies of charged states, and of those with a shallow or localised carrier.", "The remaining notes are on the crystal's structure and ground state.", "The gap in r²SCAN is typically 20 to 30% too narrow, by our tests."], "caution": "Some of these results are doubtful; see the notes after them.", "values": {"host_band_gap_eV": 4.38, "stable_charges": null, "transition_levels": [{"charges": "+1/0", "above_valence_band_eV": null, "below_conduction_band_eV": null}], "formation_energy_with_fermi_level_at_valence_band_top_eV": {"+1": -0.98, "0": null}, "formation_energy_with_fermi_level_in_mid_gap_eV": null, "growth_for_these_energies": {"favours_the_defect": "most", "chemical_potentials_from_elements_at_0_K_eV": {"Li": -3.71}, "in_equilibrium_with": ["the phases into which the crystal would decompose, in its place", "elemental S", "solid SnO₂ from the Materials Project", "solid Sn(SO₄)₂ from the Materials Project", "solid Li₂SO₄ from the Materials Project"]}, "unpaired_electrons": {"+1": 0, "0": 1}}, "structure": {"cell": {"a": 4.734, "b": 8.421, "c": 7.083, "beta": 114}, "sites": [["Sn", "2a", 0, 0, 0], ["S", "4e", 0.3432, 0.1589, 0.7092], ["O", "4e", 0.0859, 0.0769, 0.7522], ["O", "4e", 0.2746, 0.1619, 0.2107], ["O", "4e", 0.3693, 0.6511, 0.581]], "relaxed_in": "r²SCAN", "starting_structure": "a guess, made by putting other elements into another crystal's structure, and relaxing or resizing it with learned potentials"}, "ground_state": {"method": "r²SCAN", "program": "our DFT code", "energy_above_hull_meV_per_atom": 53, "magnetic_order": "none"}, "notes_on_the_results": {"notes": ["Aligned by the mean electrostatic potential, HSE06's valence-band top lies 0.66 eV below r²SCAN's, and its conduction-band bottom 0.24 eV above r²SCAN's, whose gap is 3.48 eV with the supercell's settings. These values leave out spin–orbit coupling, which hardly changes the ground state's gap. Unless it is said below, a deep level stays put while those edges move, so its depth changes by that edge's shift.", "At a charge of +1, it has 3 O at 2.02 to 2.09 Å. At a charge of −1, it has 4 O at 1.87 to 2.12 Å, and one O atom has moved 2.1 Å towards it. At a charge of 0 the defect has the localised electron. 43% of its orbital is on one Sn, with 28% in all on three O nearby. The Sn's 6 bonds to O, of 2.04 to 2.10 Å, lengthen by between 0.08 and 0.41 Å.", "These energies put the crystal 53 meV per atom above its competing phases of other formulas, so it is taken as level with them, which narrows the chemical potentials' range or fixes them. From its element at 0 K, whatever else that would form, it costs 3.70 eV less.", "The following capture's numbers are only for information, and aren't settled, since the energy of one of its two charges isn't. At a charge of 0 the defect can capture a hole from the valence-band top, which frees 2.88 eV. The atoms then move, by 4.4 amu^½ Å in mass-weighted distance, and give 1.69 eV to phonons, so the emission peaks at 1.18 eV. Of that relaxation, 0.33 eV is the correction for the cell's size, mostly for the ions' polarisation beyond it. The motion and its forces are only those within the cell. By the forces that set off that motion, the phonons' mean energy is 58 meV, and so the Huang–Rhys factor is 29. That makes the band 0.74 eV wide at half its height in the cold, and 0.82 eV at 300 K. The two states' parabolas cross 0.21 eV up, which is the classical barrier to capture without light. Any error in HSE06's gap passes into these energies.", "At a charge of −1 the defect has more electrons than its kind usually holds. The extra electrons may be trapped on the host's atoms beside it, and no run shows whether they would be lower if trapped far away.", "At a charge of 0 the electron is loosely trapped. In our tests such ones came out up to 1.1 eV deeper than in HSE06, so that charge's energy and levels aren't settled. A charge more negative than 0 would be unusual for this defect, and isn't counted. That charge may be the lowest in mid-gap, so the energy there isn't settled. Whether a charge more negative than 0 is stable isn't known, since that turns on an energy that this method can't give.", "These numbers aren't settled, and are only for information. The charges that came out stable are +1, 0 and −1. With the Fermi level at the valence-band top, the formation energy came out at 1.90 eV at a charge of 0 and 5.18 eV at −1. A localised carrier's energy is from an orbital of the distorted cell without it, and moves with its band edge from r²SCAN to HSE06. Counted from the valence-band top, the runs put the level (+1/0) at 2.88 eV and the level (0/−1) at 3.29 eV. In mid-gap the formation energy came out at 1.21 eV.", "O₂ is taken as no richer than at 1000 K and 1 bar, and all else is at 0 K. With the Fermi level less than 0.98 eV above the valence-band top its energy is below zero, so it would form until it had pushed the Fermi level back. No growth is in equilibrium with so unstable a crystal. Its own atoms' chemical potentials are on average 0.05 eV higher than those that are used, and one element's may be many times that, which would shift the formation energies, but not the levels."], "on_the_method": {"known_error": "This sort of defect wasn't checked systematically, but donors' levels deeper than 0.1 eV were 0.4 eV from measured ones on average, and anion vacancies' 0.6 eV; formation energies were 0.5 eV off for Schottky and Frenkel pairs, nearly all in halides, and a like calculation of neutral oxygen vacancies was 0.8 eV off."}}, "run_times": {"this_property": ["Our DFT code, r²SCAN single point (18 atoms, 40 k-points): 17 s on 4 vCPUs (Intel Xeon).", "Our DFT code, HSE06 single point with band energies (18 atoms, 24 k-points, bands at 2 k-points): 40 s on 16 vCPUs (AMD EPYC).", "Our DFT code, r²SCAN single point with band energies (18 atoms, 72 k-points, bands at 4 k-points): 32 s on 4 vCPUs (Intel Xeon).", "Our DFT code, r²SCAN DFPT Γ-point phonons, permittivity and Born charges with their ground state (18 atoms, 40 k-points, further k-points of its own for the field's response): 29 s on 16 vCPUs (AMD EPYC).", "pydefect, finite-size charge corrections, 15 runs: 2 to 4 s each on 4 vCPUs, summing to 46 s.", "Its runs, timed or not, include those on the perfect crystal, and any on an element, but not those behind its hull of competing phases."]}}